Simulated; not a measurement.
{"film": "amorphous In–Ga–Zn oxide (In:Ga:Zn = 2:1:1)", "defect": "one H in an oxygen vacancy", "method": "Plane-wave PAW DFT in VASP 6.6.1, with the potentials In_d, Ga_d_GW, Zn, O and H, at 450 eV, in a periodic amorphous cell of about 72 metal atoms, made self-consistent at the one k-point (¼, ¼, ¼). Each run begins with a rough one in PBEsol, which in a charged cell gives a BRMIX warning, as it starts from neutral atoms. Every run is a single point at a structure that r²SCAN relaxed in our DFT code, in a cell that a learned potential had quenched. A defect's structure is a minimum from a search about one site. It needn't be the lowest there, nor its charge the stable one. The cell has one defect for about 100 O, and a uniform background cancels any charge. Its O are matched to the perfect film's by the least movement, which also names any vacant site, and a distance from the defect is from the nearest of that site and its H. r²SCAN and LAK are meta-GGAs, and HSE06 is a screened hybrid. A shift is a core electron's binding energy, as XPS sees it, less its element's mean in the perfect cell. An initial-state shift has no hole, and is that of the depth of r²SCAN's 1s level, for the metals too. A shift with the hole comes from the cost in total energy of taking an electron from one atom's O 1s, In 3d, Ga 2p or Zn 2p shell and out of the cell, while the valence electrons relax, without spin, and the atoms and the other core electrons are held. That cost less the 1s level's depth is set against its mean over eight O, or two atoms of that metal, drawn at random from the perfect cell, and the difference is added to the initial-state shift. A defect's cell is aligned with the perfect one on the levels of the half of the atoms that lie furthest from the defect. The atoms described are any hydroxyl's O, the nearest metal to any H on metal and, where electrons are trapped, the nearby metal or pair of metals whose spheres gain most s electrons in r²SCAN. Beside an H, those must also match the metals that hold the electrons in our DFT code. If that leaves no O or no metal, the most changed one is added, which is that within 4 Å whose 1s level the defect moves most, up or down. In, Ga and Zn count as bonded to O within 2.65, 2.35 and 2.5 Å, and to H within 2.45, 2.2 and 2.25, and H to O within 1.3.", "film's_making": "The film is modelled by 8 cubic, periodic and stoichiometric cells of 171 atoms, with no surface and no hydrogen of their own. A learned potential cooled each from a melt, at 10 K/ps from 1,900 to 700 K, at no pressure. r²SCAN relaxed the cells to zero pressure, though a cube keeps a shear stress of about 1 GPa, and aged them: it put a vacancy (neutral, and +2) or a proton at each O, or a hydride beside each metal atom, relaxed, undid that and relaxed again, and kept any form that was over 0.04 eV lower with no O–O or metal–metal bond. A wider search can still find lower ones. A sputtered or ALD film isn't made so, and its structure may differ.", "known_errors": "An initial-state shift can have the wrong sign beside a defect: in our first 450 or so defects, r²SCAN's hole added 0.4 to 1.0 eV at a hydroxyl, and took 0.3 to 1.0 eV from a metal with trapped electrons, 0.2 ± 0.1 from a hydride's metal and 0.1 ± 0.2 from an O beside a vacancy. Beside a charged defect that was alone, with no free carriers, the shifts would be roughly 0.2 eV higher for each positive charge and lower for each negative one, which can be 100% of them, and that isn't added. The few drawn atoms leave the zero of the shifts with a hole unsure by about 0.04 eV, or 8% of a shift of 0.5 eV. In five defects' cells, a cutoff of 600 eV or four k-points moved r²SCAN's shifts by at most 0.01 eV, or 2% of their mean size. Between gases, such shifts were within about 5% of those of PySCF with all electrons, though each metal had only two or three gases. No larger cell was tried, and no second code has repeated a film.", "lab_check": "Against hydroxyls' measured O 1s shifts in eight crystalline hydroxides and oxyhydroxides, r²SCAN's were 14% (0.16 eV) off on average, mostly too small, which passes our bar of 25%. LAK's and HSE06's were 12% off. In amorphous InGaZnO₄, ZnGa₂O₄ and ZnAl₂O₄, seven separations of O 1s from a metal's line, less the same in that metal's own oxide, were 92% (0.23 eV) off in r²SCAN, which misses that bar, though the sources themselves scatter by 0.1 to 0.3 eV. The shifts of metal–metal bonds in GaSe and InSe had the right sign and were 33% too small, but are too few for a test. No shift at a vacancy or a hydride was checked.", "series": "XPS shifts: single H atoms in oxygen vacancies in amorphous In–Ga–Zn oxide (In:Ga:Zn = 2:1:1)", "cell": {"name": "cell 2, site 152", "atoms_with_no_defect": "In36 Ga18 Zn18 O99", "side_Å": 13.01, "film's_density_g/cm³": 6.1}, "charge": "+1", "hydrogen_is": "H on metal", "metals_about_the_vacant_site_in_the_perfect_film": "InGa2", "atoms_within_4_Å_of_the_defect_or_described_below,_by_their_numbers_in_this_cell,_xyz_in_Å": "the vacant site: 0.15 0.08 0.04; H 170: 0.00 0.00 0.00; Ga 43: -0.78 -1.29 -0.59; In 16: -0.76 1.30 1.35; O 158: 2.41 1.11 -0.27; O 124: -2.47 0.55 0.40; O 114: 0.69 -1.95 -1.70; O 131: -0.60 -2.49 0.88; Ga 49: 1.37 1.96 -1.53; O 128: -0.02 2.78 -0.46; O 140: 0.33 1.18 -2.83; O 134: -0.67 -0.06 3.09; Zn 69: 0.15 -1.77 2.63; O 89: -2.01 -1.87 -1.78; In 30: 3.32 -0.49 0.79; O 79: 0.68 2.40 2.35; O 145: 2.49 0.12 2.64; O 153: 2.67 -2.46 0.66; In 3: 1.20 -0.66 -3.38; In 25: 0.97 -3.67 -0.16", "atoms": [{"line": "O 1s of atom 124", "is": "the most changed O within 4 Å", "neighbours_(and_how_many_O_each_metal_has)": "Zn at 2.01 Å (4 O), In at 2.08 Å (5 O), In at 2.09 Å (5 O)", "from_the_defect_Å": 2.56, "in_the_perfect_film": "Zn at 1.98 Å (4 O), In at 2.06 Å (5 O), In at 2.09 Å (6 O)", "moved_from_there_Å": 0.12, "initial-state_shift_in_r²SCAN_eV": 0.2, "of_which_the_change_from_the_perfect_film_eV": 0.24, "shift_with_the_hole_eV": {"r²SCAN": -0.03, "LAK": -0.02, "HSE06": -0.02}}, {"line": "Ga 2p of atom 43", "is": "the nearest metal to an H on metal", "neighbours": "O at 1.81, 1.90 and 1.96 Å; H at 1.62 Å; nearest metal In at 2.99 Å", "from_the_defect_Å": 1.62, "in_the_perfect_film": "O at 1.80, 1.83, 1.90 and 1.97 Å; nearest metal In at 2.94 Å", "moved_from_there_Å": 0.08, "initial-state_shift_in_r²SCAN_eV": 0.51, "of_which_the_change_from_the_perfect_film_eV": 0.29, "shift_with_the_hole_eV": {"r²SCAN": 0.31, "LAK": 0.33, "HSE06": 0.33}}], "other_atoms_within_4_Å": {"columns": "the atom (and its neighbours), its distance from the defect in Å, its initial-state shift in r²SCAN, and the change in that from the perfect film, in eV", "rows": ["In 16 (5 O and 1 H, was 6 O) 2.01 0.58 0.53", "O 158 (In2Ga) 2.50 -0.23 -0.14", "O 114 (In3Ga) 2.68 0.21 0.03", "O 131 (In2GaZn) 2.71 0.38 0.01", "Ga 49 (4 O) 2.73 0.33 0.26", "O 128 (In3Ga) 2.75 0.51 0.06", "O 140 (InGaZn) 3.07 0.04 -0.09", "O 134 (In3Zn) 3.16 0.12 -0.02", "Zn 69 (4 O) 3.17 0.17 -0.03", "O 89 (InGa2) 3.27 -0.10 0.00", "In 30 (5 O) 3.30 0.06 -0.10", "O 79 (In2GaZn) 3.32 -0.02 0.09", "O 145 (InGa2) 3.49 0.13 -0.01", "O 153 (In4) 3.63 0.11 0.04", "In 3 (5 O) 3.65 0.05 -0.17", "In 25 (6 O) 3.80 -0.12 0.00"]}, "initial-state_shifts_in_r²SCAN_of_the_cell's_98_O": {"mean_change_from_the_perfect_film_of_the_11_within_4_Å_eV": 0.02, "greatest_eV": {"here": 1.17, "at_the_same_sites_in_the_perfect_film": 1.22}, "number_over_+0.8_eV": {"here": 1, "at_the_same_sites_in_the_perfect_film": 1}}, "rough_addition_to_the_shifts_beside_the_defect_if_it_were_alone,_with_no_background_or_free_carriers,_as_a_point_charge_in_the_film's_calculated_static_permittivity_eV": 0.19, "mean_seconds_for_one_hole_on_16_vCPUs,_with_the_last_two_starting_from_r²SCAN's_orbitals": {"the start in PBEsol": 232, "r²SCAN": 407, "LAK": 510, "HSE06": 2707}, "run_times": ["r²SCAN ground state, with core levels and field gradients, in VASP, 2 runs (171 atoms): 487 to 950 s each on 16 vCPUs (AMD EPYC).", "single points with a core hole in r²SCAN, then LAK, then HSE06, in VASP, 2 runs (171 atoms): 3,761 to 3,956 s each on 16 vCPUs (AMD EPYC, Intel Xeon).", "LAK ground state, with core levels and field gradients, in VASP (171 atoms): 864 s on 16 vCPUs (AMD EPYC).", "HSE06 ground state, with core levels and field gradients, in VASP (171 atoms): 2,678 s on 16 vCPUs (Intel Xeon)."]}